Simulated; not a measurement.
{"formula": "SrAl2O4", "space_group": "P6_122", "property": "band gap under pressure", "method": {"name": "r²SCAN, from cells of slightly less and more volume with the shape and atoms relaxed, at 0 K", "program": "dft", "known_error": "In our tests of r²SCAN on nine mostly stiff crystals without moments, the gap's dE/d ln V was on average 1.0 eV from the measured one and its dE/dP 7 meV per GPa, though a soft crystal's error per GPa can be many times that."}, "notes": ["The remaining notes are on the crystal's structure and ground state.", "The gap in r²SCAN is typically 20 to 30% too narrow, by our tests."], "caution": "The crystal's structure or ground state is in some doubt; see the notes after the results.", "structure": {"cell": {"a": 5.131, "c": 25.206}, "sites": [["Sr", "6b", -0.0018, -0.0036, 0.25], ["Al", "12c", 0.2931, 0.6427, 0.6487], ["O", "6a", 0.6616, 0, 0], ["O", "6b", 0.4201, 0.8402, 0.25], ["O", "12c", 0.0096, 0.3692, 0.1837]], "relaxed_in": "r²SCAN", "starting_structure": "a calculated one from the Alexandria database"}, "values": {"gap_slope_with_pressure_meV_per_GPa": 46.5, "gap_slope_with_log_volume_eV": -4.46, "least_direct_gap_slope_with_log_volume_eV": -4.46, "hydrostatic_bulk_modulus_GPa": 95.8}, "ground_state": {"method": "r²SCAN", "program": "dft", "energy_above_hull_meV_per_atom": 11, "band_gap_eV": 4.64, "magnetic_order": "none"}, "notes_on_the_results": {"notes": ["With 2% less and more volume (steps of 0.02 in ln V), and the shape and atoms relaxed, the pressure changes by +1.99 and −1.84 GPa, which is a bulk modulus of 95.8 GPa. Each 1% of volume changes a by 0.28% and c by 0.44%.", "The r²SCAN gap changes by +89 meV when squeezed and by −89 meV when stretched, so dE/d ln V is −4.46 eV and dE/dP is 46.5 meV per GPa.", "The gap stays direct, so the least direct gap has nearly the same slope.", "The remaining notes are on the crystal's structure and ground state.", "The crystal lies 11 meV per atom above another structure of this formula, a measured one (COD 2002284) in space group P2_1."]}, "run_times": {"this_property": ["r²SCAN relaxation in a fixed cell, 5 runs (42 atoms, 128 k-points): from 25 s (1 step) to 42 s (4 steps) on 16 vCPUs (AMD EPYC), summing to 2.9 min.", "r²SCAN single point with band energies, 3 runs (42 atoms, 25 k-points, bands at 14 k-points): 12 to 14 s each on 16 vCPUs (AMD EPYC), summing to 40 s.", "Together these used 56 vCPU-minutes."]}}